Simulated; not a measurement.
{"formula": "C32H36Al2Cl2CrN2S2", "space_group": "P-1", "property": "electric field gradients and quadrupole couplings", "method": {"name": "r²SCAN+rVV10", "program": "dft", "known_error": "In our tests on 74 crystals, none a known magnet or with a U, 83 quadrupole couplings lay typically 10% from the measured ones, but small ones can be far off, and in four salts with nearly degenerate d orbitals Fe's Mössbauer splittings were mostly 1.6 to 3 times too large."}, "notes": ["The gradients are for atoms at rest. Vzz is the tensor's principal value of largest size. A coupling is the size of eQVzz/h, for the isotope's tabulated quadrupole moment Q (Stone, IAEA, INDC(NDS)-0833, 2021). A site's number counts its element's sites in the structure's order.", "The gradients are those of the magnetic state, whose order, uneven filling of the orbitals or slight distortion can give a site a gradient or an asymmetry that the structure's symmetry forbids. Where it makes a site's atoms differ, the largest is given. An NQR line leaves out the hyperfine field of that order, which would split it.", "Our tests had no ²H, and no ¹⁴N in a molecule. Where water or a CH₃, NH₃ or NH₄ group turns, a measured coupling is an average, and can be far smaller.", "The remaining notes are on the crystal's structure and ground state.", "Without a U, the gap in r²SCAN+rVV10 of a compound with moments on an open d shell can be several times too narrow.", "r²SCAN+rVV10 can choose the wrong magnetic order, or give one to a crystal that really has none."], "caution": "Some of these results are doubtful; see the notes after them.", "values": {"sites": {"N": {"Vzz_1e21_V_per_m2": -6.76, "asymmetry": 0.91, "isotope": "14N", "quadrupole_coupling_size_MHz": 3.34, "highest_NQR_line_MHz": 3.27}, "H1": {"Vzz_1e21_V_per_m2": 2.76, "asymmetry": 0.06, "isotope": "2H", "quadrupole_coupling_size_MHz": 0.191, "highest_NQR_line_MHz": 0.146}, "H2": {"Vzz_1e21_V_per_m2": 2.86, "asymmetry": 0.07, "isotope": "2H", "quadrupole_coupling_size_MHz": 0.198, "highest_NQR_line_MHz": 0.152}, "H3": {"Vzz_1e21_V_per_m2": 2.82, "asymmetry": 0.07, "isotope": "2H", "quadrupole_coupling_size_MHz": 0.195, "highest_NQR_line_MHz": 0.149}, "H4": {"Vzz_1e21_V_per_m2": 2.88, "asymmetry": 0.1, "isotope": "2H", "quadrupole_coupling_size_MHz": 0.199, "highest_NQR_line_MHz": 0.154}, "H5": {"Vzz_1e21_V_per_m2": 2.78, "asymmetry": 0.02, "isotope": "2H", "quadrupole_coupling_size_MHz": 0.192, "highest_NQR_line_MHz": 0.145}, "H6": {"Vzz_1e21_V_per_m2": 2.81, "asymmetry": 0.07, "isotope": "2H", "quadrupole_coupling_size_MHz": 0.194, "highest_NQR_line_MHz": 0.149}, "H7": {"Vzz_1e21_V_per_m2": 2.78, "asymmetry": 0.06, "isotope": "2H", "quadrupole_coupling_size_MHz": 0.192, "highest_NQR_line_MHz": 0.147}, "H8": {"Vzz_1e21_V_per_m2": 2.87, "asymmetry": 0.1, "isotope": "2H", "quadrupole_coupling_size_MHz": 0.199, "highest_NQR_line_MHz": 0.154}, "H9": {"Vzz_1e21_V_per_m2": 2.79, "asymmetry": 0.02, "isotope": "2H", "quadrupole_coupling_size_MHz": 0.193, "highest_NQR_line_MHz": 0.145}, "H10": {"Vzz_1e21_V_per_m2": 2.76, "asymmetry": 0.02, "isotope": "2H", "quadrupole_coupling_size_MHz": 0.191, "highest_NQR_line_MHz": 0.144}, "H11": {"Vzz_1e21_V_per_m2": 2.87, "asymmetry": 0.06, "isotope": "2H", "quadrupole_coupling_size_MHz": 0.199, "highest_NQR_line_MHz": 0.152}, "H12": {"Vzz_1e21_V_per_m2": 2.92, "asymmetry": 0.06, "isotope": "2H", "quadrupole_coupling_size_MHz": 0.202, "highest_NQR_line_MHz": 0.154}, "H13": {"Vzz_1e21_V_per_m2": 2.77, "asymmetry": 0.02, "isotope": "2H", "quadrupole_coupling_size_MHz": 0.192, "highest_NQR_line_MHz": 0.144}, "H14": {"Vzz_1e21_V_per_m2": 2.81, "asymmetry": 0.02, "isotope": "2H", "quadrupole_coupling_size_MHz": 0.194, "highest_NQR_line_MHz": 0.147}, "H15": {"Vzz_1e21_V_per_m2": 2.86, "asymmetry": 0.07, "isotope": "2H", "quadrupole_coupling_size_MHz": 0.197, "highest_NQR_line_MHz": 0.151}, "H16": {"Vzz_1e21_V_per_m2": 2.89, "asymmetry": 0.06, "isotope": "2H", "quadrupole_coupling_size_MHz": 0.2, "highest_NQR_line_MHz": 0.153}, "H17": {"Vzz_1e21_V_per_m2": 2.9, "asymmetry": 0.06, "isotope": "2H", "quadrupole_coupling_size_MHz": 0.2, "highest_NQR_line_MHz": 0.153}, "H18": {"Vzz_1e21_V_per_m2": 2.77, "asymmetry": 0.02, "isotope": "2H", "quadrupole_coupling_size_MHz": 0.191, "highest_NQR_line_MHz": 0.144}, "Cr": {"Vzz_1e21_V_per_m2": -4.92, "asymmetry": 0.98, "isotope": "53Cr", "quadrupole_coupling_size_MHz": 17.8, "highest_NQR_line_MHz": 10.2}, "Al": {"Vzz_1e21_V_per_m2": -7.94, "asymmetry": 0.76, "isotope": "27Al", "quadrupole_coupling_size_MHz": 28.1, "highest_NQR_line_MHz": 7.74}, "C1": {"Vzz_1e21_V_per_m2": -2.34, "asymmetry": 0.23}, "C2": {"Vzz_1e21_V_per_m2": -2.47, "asymmetry": 0.19}, "C3": {"Vzz_1e21_V_per_m2": -2.06, "asymmetry": 0.28}, "C4": {"Vzz_1e21_V_per_m2": 2.68, "asymmetry": 0.26}, "C5": {"Vzz_1e21_V_per_m2": 2.14, "asymmetry": 0.43}, "C6": {"Vzz_1e21_V_per_m2": -2.44, "asymmetry": 0.2}, "C7": {"Vzz_1e21_V_per_m2": -2.28, "asymmetry": 0.2}, "C8": {"Vzz_1e21_V_per_m2": 0.59, "asymmetry": 0.34}, "C9": {"Vzz_1e21_V_per_m2": 2.84, "asymmetry": 0.08}, "C10": {"Vzz_1e21_V_per_m2": -2.03, "asymmetry": 0.31}, "C11": {"Vzz_1e21_V_per_m2": 2.8, "asymmetry": 0.13}, "C12": {"Vzz_1e21_V_per_m2": 2.14, "asymmetry": 0.45}, "C13": {"Vzz_1e21_V_per_m2": 2.62, "asymmetry": 0.25}, "C14": {"Vzz_1e21_V_per_m2": 0.51, "asymmetry": 0.34}, "C15": {"Vzz_1e21_V_per_m2": 2.98, "asymmetry": 0.1}, "C16": {"Vzz_1e21_V_per_m2": 2.9, "asymmetry": 0.09}, "S": {"Vzz_1e21_V_per_m2": -22.4, "asymmetry": 0.75, "isotope": "33S", "quadrupole_coupling_size_MHz": 37.6, "highest_NQR_line_MHz": 20.5}, "Cl": {"Vzz_1e21_V_per_m2": -8.19, "asymmetry": 0.22, "Vzz_axis": "at 89° to its shortest bond (to Al)", "isotope": "35Cl", "quadrupole_coupling_size_MHz": 16.2, "highest_NQR_line_MHz": 8.16}}}, "structure": {"cell": {"a": 9.159, "b": 9.781, "c": 9.785, "alpha": 106.31, "beta": 94.19, "gamma": 107.3}, "sites": [["N", "2i", 0.0276, 0.2168, 0.1442], ["H", "2i", 0.0346, 0.1662, 0.558], ["H", "2i", 0.1354, 0.3721, 0.8015], ["H", "2i", 0.15, 0.3293, 0.5295], ["H", "2i", 0.1889, 0.8902, 0.1004], ["H", "2i", 0.1958, 0.0198, 0.4103], ["H", "2i", 0.2651, 0.7191, 0.6569], ["H", "2i", 0.2815, 0.8493, 0.5636], ["H", "2i", 0.2838, 0.1431, 0.0776], ["H", "2i", 0.3213, 0.1948, 0.4087], ["H", "2i", 0.3011, 0.1574, 0.5738], ["H", "2i", 0.3331, 0.5012, 0.025], ["H", "2i", 0.3559, 0.7606, 0.1744], ["H", "2i", 0.3903, 0.9346, 0.8913], ["H", "2i", 0.4, 0.0652, 0.7977], ["H", "2i", 0.408, 0.6603, 0.4168], ["H", "2i", 0.3805, 0.4407, 0.6545], ["H", "2i", 0.4461, 0.6999, 0.8262], ["H", "2i", 0.5119, 0.9445, 0.7604], ["Cr", "1a", 0, 0, 0], ["Al", "2i", 0.0535, 0.8411, 0.6886], ["C", "2i", 0.0543, 0.5599, 0.8244], ["C", "2i", 0.0672, 0.7066, 0.9066], ["C", "2i", 0.1038, 0.206, 0.4809], ["C", "2i", 0.1486, 0.4859, 0.8671], ["C", "2i", 0.1768, 0.777, 0.0329], ["C", "2i", 0.1888, 0.3104, 0.193], ["C", "2i", 0.2273, 0.4576, 0.2879], ["C", "2i", 0.2373, 0.1414, 0.4679], ["C", "2i", 0.2587, 0.5584, 0.9924], ["C", "2i", 0.2638, 0.8338, 0.6689], ["C", "2i", 0.272, 0.7037, 0.0755], ["C", "2i", 0.3087, 0.256, 0.1528], ["C", "2i", 0.3815, 0.5469, 0.3429], ["C", "2i", 0.3986, 0.9502, 0.7852], ["C", "2i", 0.4629, 0.3447, 0.2073], ["C", "2i", 0.4995, 0.4899, 0.3028], ["S", "2i", 0.077, 0.5275, 0.3398], ["Cl", "2i", 0.0945, 0.0922, 0.8143]], "relaxed_in": "r²SCAN+rVV10", "starting_structure": "a measured one from the Crystallography Open Database"}, "ground_state": {"method": "r²SCAN+rVV10", "program": "dft", "energy_above_hull_meV_per_atom": 220, "magnetic_order": "ferromagnetic", "kind_of_order_is_decided_in_this_method": false}, "notes_on_the_results": {"notes": ["By Löwdin's projections, Cl's p orbital along the axis of Vzz holds 1.92 electrons, and the two across it 1.77 each on average. These counts move charge from anions to cations, so they compare only between sites with like neighbours, and to about 0.03 electron. In our tests an imbalance of under 0.2 electron followed the gradient poorly.", "Where the asymmetry is near 1, Vzz's sign and axis say little.", "The remaining notes are on the crystal's structure and ground state.", "Its volume ends 6% smaller than in the measured structure from which it began. The calculation leaves out thermal and zero-point expansion.", "The magnetic order is undecided, since the lowest states are too close to rank with confidence. The spins lie 9.2 Å or more apart and hardly couple, so they would be paramagnetic at all but the lowest temperatures."]}, "run_times": {"this_property": ["r²SCAN+rVV10 single point with electric field gradients (77 atoms, 60 k-points, spin-polarised): 2.2 min on 16 vCPUs (Intel Xeon).", "r²SCAN+rVV10 single point (77 atoms, 60 k-points, spin-polarised): 3.0 min on 16 vCPUs (Intel Xeon).", "Together these used 83 vCPU-minutes."]}}